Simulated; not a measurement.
{"material": "AlN with Ca on 16.7% of the cation sites and Zr on 16.7% of the cation sites, as a (0001) film at -1% biaxial strain", "series": ["AlN with 8 X on cation sites and 8 Zr on cation sites, in a cell of 48 formula units, as a film at -1% strain: the element X changes", "AlN with 8 Ca on cation sites and 8 X on cation sites, in a cell of 48 formula units, as a film at -1% strain: the element X changes", "AlN with n Ca on cation sites and n Zr on cation sites, in a cell of 48 formula units, as a film at -1% strain: the number n changes", "AlN with 8 Ca on cation sites and 8 Zr on cation sites, in a cell of 48 formula units, as a film: the strain changes"], "method": "Plane-wave PAW DFT in our DFT code, with static nuclei, in a neutral periodic cell of 48 formula units, Al32Ca8Zr8N48. Structures were searched with the learned potential PET-MAD, which also proposed the steps, and relaxed on r²SCAN+rVV10's forces at the k-point (¼, ¼, ¼). Values in r²SCAN, PBEsol and LDA are each relaxed again in that functional, on its own lattice, and HSE06's are single points on the r²SCAN+rVV10 structures. Energies, gaps and charges are taken on four k-points that include Γ, after a search for lower electronic states, which also tries spin in the main method, and in the others if the gap is narrow. A gap is between the last filled and the first empty level there, a defect's included. The smooth cutoff is centred at 570 eV, or 510 eV in HSE06. The film is a bulk cell with no surfaces, whose plane is held at this strain from the same composition's stress-free wurtzite phase (positive is tensile). Its height is free. The cations are in one fixed quasi-random arrangement. Coordinations are Hoppe's effective ones, with their weighted bond lengths. The layered structure is the wurtzite's own cell, relaxed with each column's mean buckling held at zero, so it needn't be a minimum. Two cells' levels are lined up by the mean electrostatic potential at their N atoms. There is no vibrational, surface or interface energy.", "known_errors": ["The checks against measurements give mean differences, for r²SCAN+rVV10 unless another method is named. Our marks were set beforehand. A value's is in brackets, and changes between compositions or stresses have to be within 50% of their size, with 80% going the right way.", "The lattice constant a, against AlScN and GaScN films: 0.8% off on 13 values (mark 1%); the changes are 31% off; 9 of 9 go the right way. This met our marks.", "The ratio c/a, against AlScN, AlBN, GaScN and ZnMgO films: 0.9% off on 20 values (mark 1.5%); the changes are 33% off; 12 of 12 go the right way. This met our marks.", "The HSE06 gap, against AlScN, AlBN, AlYN and ZnMgO films: 12% off on 13 values (mark 10%); the changes are 39% off; 7 of 8 go the right way. This missed our marks.", "The dopant's share past which rock salt is lower than wurtzite, against where it first appears in films: 33% off on 4 values (mark 25%). This missed our marks. It's 49% against 35 to 40% in AlScN, 37% against 58% in ZnMgO, and 19% against 30% in AlCrN.", "Other dopants weren't checked, nor the effects of vacancies or strain.", "VASP's r²SCAN+rVV10 differs by 1% on 7 energies (of 339 meV per formula unit on average).", "In undoped crystals, on 33 energies (of 350 meV per formula unit on average), the differences from the RPA are 3% for r²SCAN+rVV10, 5% for r²SCAN, 9% for PBEsol, 6% for LDA and 4% for HSE06.", "A doped cell's stress-free phases are searched twice, the second time harder. So a lower form may remain.", "Another quasi-random arrangement of the dopants changed 36 energies between phases by 5% on average, and 27 meV per formula unit at most."], "energy_over_the_wurtzite_phase_meV_per_formula_unit": {"layered hexagonal (held flat)": {"r²SCAN+rVV10": 364.4, "r²SCAN": 371.6, "PBEsol": 321.7, "LDA": 320.9, "HSE06": 362.1, "methods_agree_on_the_sign": "yes"}}, "lowest_of_these": {"r²SCAN+rVV10": "wurtzite", "r²SCAN": "wurtzite", "PBEsol": "wurtzite", "LDA": "wurtzite", "HSE06": "wurtzite"}, "changes": {"from": "AlN with Ca on 16.7% of the cation sites and Zr on 16.7% of the cation sites, as a (0001) film at 0% biaxial strain", "the layered hexagonal (held flat) phase's energy over the wurtzite phase's, in meV per formula unit": {"r²SCAN+rVV10": 56.9, "r²SCAN": 56.2, "PBEsol": 57.5, "LDA": 59.7, "HSE06": 56.3, "methods_agree_on_the_sign": "yes"}, "the wurtzite phase's gap, in eV": {"r²SCAN+rVV10": 0.02, "r²SCAN": 0.02, "PBEsol": 0.02, "LDA": 0.03, "HSE06": 0.02, "methods_agree_on_the_sign": "too close to tell"}, "the wurtzite phase's last filled and first empty levels, in eV": {"HSE06": [-0.02, 0.01]}}, "phases": {"wurtzite": {"search": "PET-MAD relaxed 17 starts, of which 17 kept this phase, and r²SCAN+rVV10 refined 1.", "r²SCAN+rVV10": {"a_A": 3.273, "c_A": 5.2, "c_over_a": 1.589, "mean_u": 0.3855, "least_and_most_buckling_of_a_column_A": [0.25, 0.78], "volume_per_cation_site_A3": 24.12, "by_element": {"Al": {"coordination": 3.9, "bond_A": 1.905, "bader_charge_e": 2.49}, "Ca": {"coordination": 4.0, "bond_A": 2.271, "bader_charge_e": 1.43}, "Zr": {"coordination": 3.9, "bond_A": 2.061, "bader_charge_e": 2.26}, "N": {"coordination": 3.5, "bond_A": 1.941, "bader_charge_e": -2.27}}, "mean_stress_in_the_plane_GPa": -2.8}, "r²SCAN": {"a_A": 3.277, "c_A": 5.213}, "PBEsol": {"a_A": 3.277, "c_A": 5.194}, "LDA": {"a_A": 3.252, "c_A": 5.144}, "gap_eV": {"r²SCAN+rVV10": 1.93, "r²SCAN": 1.95, "PBEsol": 1.6, "LDA": 1.56, "HSE06": 2.69}}, "layered hexagonal (held flat)": {"r²SCAN+rVV10": {"a_A": 3.273, "c_A": 4.752, "c_over_a": 1.452, "mean_u": 0.5, "least_and_most_buckling_of_a_column_A": [0.0, 0.0], "volume_per_cation_site_A3": 22.04, "by_element": {"Al": {"coordination": 3.4, "bond_A": 1.843, "bader_charge_e": 2.5}, "Ca": {"coordination": 4.4, "bond_A": 2.217, "bader_charge_e": 1.39}, "Zr": {"coordination": 4.1, "bond_A": 2.058, "bader_charge_e": 2.29}, "N": {"coordination": 3.1, "bond_A": 1.888, "bader_charge_e": -2.28}}, "mean_stress_in_the_plane_GPa": -24.7}, "r²SCAN": {"a_A": 3.277, "c_A": 4.799}, "PBEsol": {"a_A": 3.277, "c_A": 4.686}, "LDA": {"a_A": 3.252, "c_A": 4.626}, "gap_eV": {"r²SCAN+rVV10": 1.53, "r²SCAN": 1.63, "PBEsol": 1.06, "LDA": 0.99, "HSE06": 2.19}, "last_filled_and_first_empty_levels'_shifts_from_the_wurtzite_phase_eV": {"HSE06": [0.25, -0.25]}}}, "r²SCAN+rVV10_structure_of_the_wurtzite_phase": {"cell_A": [[9.818, 0.0, 0.0], [0.0, 11.336, 0.0], [0.0, 0.0, 10.401]], "fractional_positions": {"Al": "0.9982 0.0124 0.9952; 0.1669 0.2420 0.0013; 0.0015 0.1557 0.2467; 0.9937 0.0092 0.5031; 0.1520 0.2583 0.5033; 0.9955 0.1714 0.7478; 0.1592 0.4141 0.7437; 0.9881 0.6734 0.2656; 0.1592 0.9303 0.2593; 0.9889 0.4986 0.5178; 0.9872 0.6694 0.7425; 0.1573 0.9195 0.7484; 0.3290 0.1657 0.2608; 0.5082 0.4061 0.2592; 0.5117 0.2505 0.4950; 0.3344 0.4958 0.0175; 0.5040 0.7384 0.9965; 0.5139 0.9239 0.2641; 0.5194 0.7522 0.5035; 0.5124 0.9021 0.7422; 0.8339 0.2443 0.9884; 0.6720 0.1567 0.2603; 0.6764 0.9974 0.5029; 0.8341 0.2447 0.5051; 0.6720 0.1644 0.7366; 0.8305 0.4114 0.7440; 0.6575 0.4940 0.9969; 0.8368 0.9240 0.2628; 0.6786 0.4995 0.5078; 0.8288 0.7564 0.5112; 0.6732 0.6640 0.7451; 0.8416 0.9270 0.7440", "Ca": "0.1615 0.4040 0.2433; 0.3446 0.9906 0.9979; 0.3438 0.0053 0.4901; 0.3289 0.1576 0.7327; 0.5075 0.4144 0.7487; 0.3388 0.6856 0.7624; 0.6684 0.0022 0.9906; 0.8121 0.7648 0.9836", "Zr": "0.9932 0.4969 0.9822; 0.1453 0.7595 0.0094; 0.1580 0.7565 0.4985; 0.5032 0.2512 0.0080; 0.3396 0.6740 0.2358; 0.3315 0.4908 0.4953; 0.8330 0.4065 0.2515; 0.6745 0.6675 0.2513", "N": "0.9968 0.9982 0.1877; 0.1641 0.2168 0.1809; 0.9950 0.1696 0.4340; 0.1415 0.4222 0.4573; 0.0041 0.0118 0.6841; 0.1363 0.2627 0.6830; 0.0017 0.1759 0.9360; 0.1771 0.4116 0.9526; 0.9782 0.5228 0.1827; 0.1482 0.7592 0.2165; 0.9808 0.6583 0.4492; 0.1373 0.9223 0.4358; 0.9941 0.5010 0.7069; 0.1335 0.7605 0.6903; 0.9998 0.6633 0.9224; 0.1452 0.9198 0.9337; 0.3388 0.9964 0.2344; 0.5065 0.2424 0.2134; 0.3267 0.2102 0.4387; 0.5263 0.4155 0.4416; 0.3344 0.9556 0.7056; 0.5235 0.2352 0.6674; 0.3309 0.1825 0.9487; 0.4915 0.4242 0.9690; 0.3578 0.4969 0.2070; 0.5136 0.7664 0.1835; 0.3490 0.6756 0.4418; 0.5359 0.9019 0.4385; 0.3086 0.4965 0.6837; 0.5329 0.7482 0.6752; 0.3265 0.6630 0.0000; 0.5134 0.8770 0.9184; 0.6738 0.0003 0.2129; 0.8350 0.2350 0.1797; 0.6764 0.1639 0.4406; 0.8358 0.4119 0.4511; 0.6739 0.9995 0.6880; 0.8349 0.2499 0.6874; 0.6736 0.1882 0.9182; 0.8154 0.4083 0.9365; 0.6617 0.4890 0.1860; 0.8412 0.7628 0.2110; 0.6767 0.6613 0.4470; 0.8398 0.9181 0.4497; 0.6974 0.5107 0.6818; 0.8322 0.7562 0.6963; 0.6401 0.6414 0.9294; 0.8595 0.9400 0.9172"}}, "run_times": ["one phase's search with PET-MAD, and its r²SCAN+rVV10 relaxations in our DFT code, 2 runs (96 atoms): 194 to 240 s each on 8 vCPUs (AMD EPYC).", "one phase's r²SCAN+rVV10 relaxations in our DFT code as a clamped film, with starts and steps from PET-MAD (96 atoms): 111 s on 8 vCPUs (AMD EPYC).", "one route's r²SCAN+rVV10 relaxations and elastic bands in our DFT code, with starts and steps from PET-MAD (96 atoms): 1,445 s on 8 vCPUs (AMD EPYC 9755).", "r²SCAN+rVV10 single points in our DFT code, with a search for lower electronic states and Bader charges (96 atoms): 608 s on 8 vCPUs (AMD EPYC 9755).", "the phases, bands and saddle relaxed again in r²SCAN, in our DFT code, with steps from PET-MAD (96 atoms): 590 s on 8 vCPUs (AMD EPYC 9755).", "r²SCAN single points in our DFT code, with a search for lower electronic states (96 atoms): 305 s on 8 vCPUs (AMD EPYC 9755).", "the phases, bands and saddle relaxed again in PBEsol, in our DFT code, with steps from PET-MAD (96 atoms): 568 s on 8 vCPUs (AMD EPYC 9755).", "PBEsol single points in our DFT code, with a search for lower electronic states (96 atoms): 65 s on 8 vCPUs (AMD EPYC 9755).", "the phases, bands and saddle relaxed again in LDA, in our DFT code, with steps from PET-MAD (96 atoms): 524 s on 8 vCPUs (AMD EPYC 9755).", "LDA single points in our DFT code, with a search for lower electronic states (96 atoms): 52 s on 8 vCPUs (AMD EPYC 9755).", "HSE06 single points in our DFT code, with a search for lower electronic states (96 atoms): 56 s on one H100."]}